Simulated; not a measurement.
{"formula": "Ba2Pt4ZnGa3", "space_group": "P-4m2", "property": "relaxed structure and formation energy", "method": {"name": "r²SCAN", "program": "our DFT code", "known_error": "On alloys and other crystals with few anions or none in our tests, it missed measured formation enthalpies by 0.05 eV per atom and volumes by 1.5% on average. Its competing phases and elements may have used any of our builds. Put on one zero, their energies agreed within 0.13 meV per atom in nine of ten, but about one magnetic run in fifty ended in another state."}, "notes": ["A learned potential took the relaxation's first steps, and DFT finished it. No distortion of lower symmetry was looked for, except any that an order of spins or orbitals brings, so the crystal may be unstable against one.", "The values with spin–orbit coupling rest on a further run, with no atom moved. All the others leave it out. In our tests on six compounds, our DFT code and VASP differed by 0.01 eV per atom on average in the coupling's effect on the formation energy.", "The hull is built from a list of measured and predicted phases of these elements, in the same method. Most of those were relaxed by a learned potential and then loosely by DFT, which in a few left the potential's cell as it was.", "In our tests the cohesive energies of 22 transition metals missed by 0.4 eV per atom on average, and a compound carries its elements' errors in proportion.", "The states at the Fermi level are averaged over about 0.1 eV.", "A label such as Pt1 counts that element's sites, in the structure's order.", "The formation energy is relative to bcc Ba, fcc Pt, hcp Zn and α-Ga.", "Our list of phases has no other structure of this formula, so none was compared."], "structure": {"cell": {"a": 4.487, "c": 10.384}, "sites": [["Ba", "2g", 0, 0.5, 0.249], ["Pt", "1a", 0, 0, 0], ["Pt", "1b", 0.5, 0.5, 0], ["Pt", "2g", 0, 0.5, 0.6272], ["Zn", "1c", 0.5, 0.5, 0.5], ["Ga", "1d", 0, 0, 0.5], ["Ga", "2g", 0, 0.5, 0.8811]], "relaxed_in": "r²SCAN", "before_relaxation": {"source": "a calculated one from the Alexandria database", "space_group": "P-4m2", "cell": {"a": 4.539, "c": 10.428}, "sites": [["Ba", "2g", 0, 0.5, 0.2476], ["Pt", "1a", 0, 0, 0], ["Pt", "1b", 0.5, 0.5, 0], ["Pt", "2g", 0, 0.5, 0.6275], ["Zn", "1c", 0.5, 0.5, 0.5], ["Ga", "1d", 0, 0, 0.5], ["Ga", "2g", 0, 0.5, 0.8799]]}}, "values": {"formation_energy_eV_per_atom": -0.841, "energy_above_hull_meV_per_atom": 34, "cohesive_energy_eV_per_atom": 4.52, "band_gap_eV": 0.0, "states_at_fermi_level_per_eV_per_atom": 0.44, "unenhanced_sommerfeld_coefficient_mJ_per_K2_per_mol_of_atoms": 1.04, "density_g_per_cm3": 10.56, "volume_Å3_per_atom": 20.91, "magnetic_order": "none", "formation_energy_with_spin_orbit_eV_per_atom": -0.808, "band_gap_with_spin_orbit_eV": 0.0, "states_at_fermi_level_with_spin_orbit_per_eV_per_atom": 0.48, "dimensions_of_bonding": 3, "is_polar": false, "nearest_neighbours_Å": {"Pt–Ga": 2.56, "Pt–Zn": 2.6, "Ba–Pt": 3.42}, "neighbours": {"Ba": "8 Pt at 3.42 Å, 2 Zn at 3.44 Å and 6 Ga (2 at 3.44 and 4 at 3.45 Å)", "Pt1 and Pt2": "4 Ga at 2.56 Å, 4 Pt at 3.17 Å and 4 Ba at 3.42 Å", "Pt3": "2 Zn at 2.60 Å, 3 Ga (2 at 2.60 and 1 at 2.64 Å) and 4 Ba at 3.42 Å", "Zn": "4 Pt at 2.60 Å, 4 Ga at 3.17 Å and 4 Ba at 3.44 Å", "Ga1": "4 Pt at 2.60 Å, 4 Zn at 3.17 Å and 4 Ba at 3.44 Å", "Ga2": "5 Pt (4 at 2.56 and 1 at 2.64 Å) and 4 Ba at 3.45 Å"}, "lowest_mixture_of_other_formulas": [{"formula": "BaPt2Ga2", "space_group": "P2_1/c", "share_of_atoms": 0.7, "formation_energy_eV_per_atom": -0.92, "structure_is_from": "the Materials Project"}, {"formula": "BaPt3Zn2", "space_group": "P6/mmm", "share_of_atoms": 0.12, "formation_energy_eV_per_atom": -0.799, "structure_is_from": "Alexandria"}, {"formula": "BaPt2Zn3", "space_group": "Cmcm", "share_of_atoms": 0.12, "formation_energy_eV_per_atom": -0.664, "structure_is_from": "Alexandria"}, {"formula": "BaPtGa", "space_group": "P2_13", "share_of_atoms": 0.06, "formation_energy_eV_per_atom": -0.92, "structure_is_from": "OQMD"}], "energy_above_that_mixture_meV_per_atom": 34}, "notes_on_the_results": {"notes": ["No lower state came from starting with parallel spins."]}, "run_times": {"relaxation_and_ground_state": ["The learned potential PET-MAD, first guess at the structure, which DFT may not use (10 atoms): 14 s on 4 vCPUs (AMD EPYC).", "Our DFT code, r²SCAN single point, 5 runs (10 atoms): from 13 s (144 k-points, light settings) to 33 s (432 k-points) on 4 vCPUs (AMD EPYC), summing to 1.8 min.", "Our DFT code, r²SCAN relaxation (10 atoms, 196 k-points, 4 steps): 13 s on 16 vCPUs (AMD EPYC).", "Our DFT code, r²SCAN single point with band energies (10 atoms, 216 k-points, bands at 121 k-points): 22 s on 16 vCPUs (AMD EPYC).", "Our DFT code, r²SCAN single point with density of states (10 atoms, 147 k-points, 1,176-point k-mesh for the density of states): 21 s on 16 vCPUs (AMD EPYC).", "Our DFT code, r²SCAN+SOC single point with density of states (10 atoms, 147 k-points, 1,176-point k-mesh for the density of states): 55 s on 16 vCPUs (AMD EPYC).", "Together these used 38 vCPU-minutes."]}}